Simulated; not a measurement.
{"formula": "SrAu12Al6", "space_group": "R-3m", "property": "optical response and colour of a metal", "method": {"name": "r²SCAN", "program": "dft", "known_error": "In our tests on 21 metals, its reflectance near 633 nm missed the measured one by 4 percentage points in the median, but by 19 to 28 in copper, TiN and AuAl₂, and in an earlier test by 38 in VN."}, "notes": ["The spectrum is that of independent particles, without local fields or spin–orbit coupling. The free electrons' damping isn't calculated, but taken as 0.1 eV. The transitions between bands are smeared by 0.1 eV, and their lifetimes, which would smooth peaks and dips, are left out.", "A reflectance is a flat surface's at normal incidence, and the colour is that of its mirror reflection in daylight. They and ε are means over polarisations. The film is free-standing and has that mean ε, and the sunlight is AM1.5G. The sphere is far smaller than the wavelength, and a value for a range is a mean over photon energy.", "r²SCAN puts the filled d bands of Au too high, so any transitions from them begin too low, in a true metal by some tenths of an eV.", "The lowest plasmon is taken as the first energy at which ε₁ rises through zero with an ε₂ under 2, or under 5 if that zero is sharp."], "values": {"unscreened_plasma_energy_of_free_electrons_eV": 5.25, "least_unscreened_plasma_energy_over_polarisations_eV": 4.92, "polarisation_of_plasmon_and_onset": "along c", "lowest_plasmon_eV": null, "interband_onset_eV": null, "reflectance_percent": {"450 nm": 73, "550 nm": 79, "633 nm": 80, "650 nm": 80}, "permittivity_at_633_nm": {"ε1": -22, "ε2": 15}, "interband_ε2": {"0.5 eV": 164, "0.75 eV": 93, "1 eV": 56, "1.25 eV": 35, "1.5 eV": 26, "2 eV": 14, "3 eV": 5.8, "5 eV": 4.3}, "plasmonic_quality_−ε1/ε2_at_633_nm": 1.5, "colour_CIELAB": {"L*": 91, "a*": -1, "b*": 5, "C*": 5}, "sunlight_absorbed_by_an_opaque_piece_percent": 20, "daylight_through_a_10_nm_film_percent": 27, "width_of_hyperbolic_range_eV": 0.0, "absorption_of_a_small_sphere_in_water_um2_per_um3": {"400 to 700 nm": 17, "700 to 1350 nm": 2.2}, "mean_interband_ε2_from_800_to_2500_nm": 67}, "structure": {"cell": {"a": 11.803, "c": 8.855}, "sites": [["Sr", "3a", 0, 0, 0], ["Au", "18g", 0.3811, 0, 0.5], ["Au", "18h", 0.0844, 0.9156, 0.3038], ["Al", "18h", 0.1375, 0.8625, 0.5841]], "relaxed_in": "r²SCAN", "starting_structure": "a calculated one from the Alexandria database"}, "ground_state": {"method": "r²SCAN", "program": "dft", "energy_above_hull_meV_per_atom": 63, "magnetic_order": "none"}, "notes_on_the_results": {"notes": ["The free electrons' plasma energy is 5.25 eV (4.9 across c and 5.9 along c). The plasmon is given for light polarised along c, where the crystal conducts best. That polarisation's ε₁ first rises through zero at 5.83 eV, but with an ε₂ of 4.4 that is too damped to count as a plasmon. With such a loss a zero counts only if its width is under a fifth of its energy, and this one's width is more than that energy. That polarisation has no plasmon up to 21 eV.", "For light polarised along c, the ε₂ of the transitions between bands is already over 1 at 0.3 eV, the lowest energy that is looked at, so no onset is given.", "The absorption of a small sphere of it in water has no strong, clear peak between 0.5 and 5 eV, but rises to 92 μm² per μm³ by 5 eV. The sphere's plasmon needs ε₁ near −3.5 and a small ε₂.", "From 5.83 eV to 6.28 eV, ε₁ is negative for one polarisation and positive for another. But to count as hyperbolic it has to be larger in size than ε₂ in both, and no such range is 0.05 eV wide. Within that stretch it comes nearest at 6.04 eV, where ε is −0.67 + 3.9i across c and 0.12 + 4.5i along c."]}, "run_times": {"this_property": ["r²SCAN single point with independent-particle optics (19 atoms, 176 k-points, 239 bands, k·p interpolation between the k-points): 6.5 min on 4 vCPUs (Intel Xeon)."]}}